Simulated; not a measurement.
{"formula": "MgCdNp2O8", "space_group": "Cmmm", "property": "orbital make-up of the electronic states", "method": {"name": "r²SCAN+U (U = 1 eV on Np), with Löwdin's projections of the states", "program": "dft", "known_error": "We haven't tested it with a U on an f shell, and without a U another choice of orbitals often changes a share by 10 to 60% of itself, and typically moves a centre by 0.1 eV, or by 0.3 for an early metal's d and 0.7 for a metal's p."}, "notes": ["The DFT code projects the states on free atoms' orbitals, made orthogonal by Löwdin's method, and our own script averages over energy, so counts and shares are approximate.", "A shell's centre is the mean energy of the middle 80% of its filled states, over all its element's atoms, and its marks are the means around their 10% and 90% points. Its count includes its share of the bonds, so a formally empty shell has one too.", "What a shell has below the lowest energy that is counted, as in the 2s bands of N, O and F, is left out, so its count can be short.", "In our tests against measurement (in arXiv:1505.05245 and arXiv:2007.11150), r²SCAN put the d states of Zn and Cd 1.6 to 3.2 eV too high.", "Energies are from the valence-band top, and states are counted down to −12 eV, or −17 for Cd 4d. A shell may have gaps between its marks, so its centre is a mean and needn't be a level. Weight in a distant band can pull a mark far out, and the centre too.", "The U lowers the filled states of the shell that it acts on and raises the empty ones, so these figures depend on its size.", "In reality the 5f states of Np are much changed by spin–orbit coupling and by correlation, which are left out, so their figures are only a rough guide.", "The shares of the highest filled and the lowest empty state are means over any states that are degenerate with them. Those within 0.3 eV can differ, since a flatter band nearby can outweigh that state.", "The rest of the states lies in shells that aren't named, such as most elements' outer s, or in no orbital, as between the atoms. Most metals' empty p shells aren't projected on, so their neighbours' counts and shares take in part of that weight.", "The d shell of Np is wide enough to take in part of the neighbours' states, so its weight in the filled states can be too high.", "The remaining notes are on the crystal's structure and ground state.", "The ground state's moments on neptunium are the spins alone, without the orbital moments that spin–orbit coupling brings. The real moments on neptunium, and their order, may be quite different, or they may vanish.", "With spin–orbit coupling a gap in r²SCAN+U is usually too narrow, so it needn't be nearer the real one than the gap without.", "r²SCAN+U can choose the wrong magnetic order, or give one to a crystal that really has none."], "caution": "The crystal's structure or ground state is in some doubt; see the notes after the results.", "values": {"filled_shells": {"Cd 4d": {"electrons_per_atom": 9.9, "centre_eV": -6.39, "lower_mark_eV": -6.7, "upper_mark_eV": -4.4}, "Np 6d": {"electrons_per_atom": 1.6, "centre_eV": -3.41, "lower_mark_eV": -4.9, "upper_mark_eV": -1.8}, "Np 5f": {"electrons_per_atom": 3.6, "centre_eV": -1.54, "lower_mark_eV": -3.2, "upper_mark_eV": -0.3}, "O 2p": {"electrons_per_atom": 4.7, "centre_eV": -2.37, "lower_mark_eV": -4.3, "upper_mark_eV": -0.7}}, "shares_within_0.3_eV_of_the_valence_band_top_percent": {"Np 5f": 48, "O 2p": 46, "Cd 4d": 1, "the rest": 4}, "shares_within_0.3_eV_of_the_conduction_band_bottom_percent": {"Np 5f": 89, "O 2p": 8, "Np 6d": 1, "the rest": 2}, "shares_of_the_highest_filled_state_percent": {"O 2p": 62, "Np 5f": 32, "the rest": 6}, "shares_of_the_lowest_empty_state_percent": {"Np 5f": 92, "O 2p": 5, "the rest": 4}}, "structure": {"cell": {"a": 6.624, "b": 6.864, "c": 6.955}, "sites": [["Mg", "2a", 0, 0, 0], ["Cd", "2d", 0, 0, 0.5], ["Np", "4l", 0, 0.5, 0.2456], ["O", "4i", 0, 0.3087, 0], ["O", "4j", 0, 0.3177, 0.5], ["O", "8o", 0.2105, 0, 0.2347]], "relaxed_in": "r²SCAN+U (U = 1 eV on Np)", "starting_structure": "a calculated one from the Alexandria database"}, "ground_state": {"method": "r²SCAN+U", "program": "dft", "energy_above_hull_meV_per_atom": 8, "magnetic_order": "antiferromagnetic"}, "notes_on_the_results": {"notes": ["The remaining notes are on the crystal's structure and ground state.", "The electrons with a U may settle in several states, and this is the lowest that a search found in this cell."]}, "run_times": {"this_property": ["r²SCAN+U single point with density of states (24 atoms, 72 k-points, 576-point k-mesh for the density of states, spin-polarised): 1.9 min on 16 vCPUs (Intel Xeon)."]}}